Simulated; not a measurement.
{"formula": "C8H8CuF6N4Sb", "space_group": "P-1", "property": "Mössbauer parameters", "of": {"nucleus": "121Sb"}, "method": {"name": "r²SCAN+rVV10", "program": "dft", "known_error": "In our tests its isomer shifts missed 16 measured ones by 0.5 mm/s on average, and its quadrupole couplings missed 83 measured ones of various elements, three of them Sb's, by 10% in the median."}, "notes": ["The parameters are for atoms at rest. Velocities are for the γ ray of 37.13 keV. The coupling is eQVzz, for the ground level's tabulated quadrupole moment Q of −543 mb (Stone, IAEA, INDC(NDS)-0833, 2021).", "The isomer shift is against InSb, from the density at the nucleus by a straight line that is fitted to the measured shifts of 16 sites. In our tests that line put InSb itself at +0.47 mm/s, and not at zero. How well it ranks similar crystals hasn't been tested.", "Spin–orbit coupling is left out, which can move the gradients at and beside Sb. In our tests it moved some heavy elements' by next to nothing, and Bi's in Bi₂Se₃ by over half.", "The remaining notes are on the crystal's structure and ground state.", "r²SCAN+rVV10 puts Cu's and Ag's filled d levels too high, so such a compound's gap is typically 0.6 to 1.1 eV too narrow, and can close."], "caution": "The crystal's structure or ground state is in some doubt; see the notes after the results.", "structure": {"cell": {"a": 7.677, "b": 8.329, "c": 10.551, "alpha": 87.17, "beta": 85.87, "gamma": 68.04}, "sites": [["Cu", "2i", 0.2191, 0.0777, 0.2595], ["Sb", "2i", 0.0452, 0.6892, 0.2088], ["C", "2i", 0.1029, 0.6903, 0.6079], ["C", "2i", 0.1677, 0.7461, 0.8059], ["C", "2i", 0.2832, 0.5673, 0.5929], ["C", "2i", 0.3478, 0.6221, 0.7887], ["C", "2i", 0.3852, 0.1614, 0.0285], ["C", "2i", 0.4375, 0.8792, 0.4665], ["C", "2i", 0.515, 0.1302, 0.9264], ["C", "2i", 0.56, 0.8478, 0.5623], ["N", "2i", 0.0441, 0.7798, 0.7152], ["N", "2i", 0.3689, 0.0315, 0.1034], ["N", "2i", 0.3755, 0.0322, 0.4034], ["N", "2i", 0.407, 0.5315, 0.6827], ["H", "2i", 0.0039, 0.7176, 0.534], ["H", "2i", 0.1202, 0.8178, 0.8926], ["H", "2i", 0.2904, 0.292, 0.0497], ["H", "2i", 0.3896, 0.7807, 0.4372], ["H", "2i", 0.3279, 0.4989, 0.5044], ["H", "2i", 0.446, 0.5938, 0.8631], ["H", "2i", 0.5258, 0.2355, 0.8659], ["H", "2i", 0.6098, 0.7243, 0.6129], ["F", "2i", 0.0537, 0.1201, 0.9047], ["F", "2i", 0.0857, 0.4305, 0.8654], ["F", "2i", 0.1588, 0.2107, 0.6715], ["F", "2i", 0.1497, 0.4985, 0.3225], ["F", "2i", 0.1801, 0.8073, 0.2855], ["F", "2i", 0.2546, 0.5917, 0.0917]], "relaxed_in": "r²SCAN+rVV10", "starting_structure": "a measured one from the Crystallography Open Database"}, "values": {"sites": {"Sb": {"isomer_shift_mm_per_s": 9.86, "quadrupole_coupling_mm_per_s": -0.42, "Vzz_1e21_V_per_m2": 0.97, "asymmetry": 0.39, "Vzz_axis": "towards a neighbouring F"}}}, "ground_state": {"method": "r²SCAN+rVV10", "program": "dft", "energy_above_hull_meV_per_atom": 233, "magnetic_order": "none"}, "notes_on_the_results": {"notes": ["By Löwdin's projections, Sb's valence shell holds 0.88 s and 1.46 p electrons, of which the p orbital along the axis of Vzz holds 0.49 electrons, and the two across it 0.49 each on average. These counts move charge from anions to cations, so they compare only between sites with like neighbours, and to about 0.03 electron. In our tests an imbalance of under 0.2 electron followed the gradient poorly. In a few test crystals an s electron was worth about −19 mm/s of shift, and a p electron +1.", "The remaining notes are on the crystal's structure and ground state.", "The crystal's relaxation moved far from the starting structure.", "Its volume ends 5% smaller than in the measured structure from which it began. The calculation leaves out thermal and zero-point expansion."]}, "run_times": {"this_property": ["r²SCAN+rVV10 single point with electric field gradients (56 atoms, 75 k-points): 43 s on 16 vCPUs (AMD EPYC).", "r²SCAN+rVV10 single point (56 atoms, 75 k-points): 50 s on 16 vCPUs (AMD EPYC).", "Together these used 25 vCPU-minutes."]}}